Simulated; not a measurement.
{"material": "amorphous SiO₂/largely crystalline HfO₂ with an oxide layer of 75% B and 25% Ce", "family": "dipole layers between amorphous silica and largely crystalline hafnia", "design": {"dopant": "B", "codopant": "Ce", "share": 25}, "added_cations_1e14_per_cm2": {"B": 5.44, "Ce": 1.81}, "method": "Learned potentials made this structure. NEP89 quenched the two films, and PET-MAD relaxed them, and then, with every mass set to 25 u, melted the middle of the stack at 5000 K, held it at 3200 K for 4.5 ps, cooled it to 1400 K in 9 ps and then to 100 K, and relaxed it. r²SCAN at 500 eV (PAW, Γ point, dipole correction) then relaxed it for up to 12 steps, towards 0.12 eV/Å. Atoms tagged 0 stayed where the potentials put them, and those tagged 2 moved as one body. The undoped stacks' and crystalline oxides' values were calculated beforehand in the DFT code, with the same PAW files. A threshold shift is the vacuum step of a blank, which is the same stack with a layer of HfO₂, less this stack's.", "check_against_measurements": "This method missed its check: for six elements, differences between mean shifts were 0.32 V off, where 0.25 was allowed and predicting no change gives 0.44. That supports a large change's direction, and not its size. The other quantities are unchecked. No measured shift was compared for B. No measured shift was compared for Ce.", "limits": "There is no silicon channel, gate metal or fixed charge, and the layer was put at the interface by hand. The potentials have no explicit long-range electrostatics. PET-MAD's energies favour large dipoles more than r²SCAN's do, so it probably exaggerates differences between layers. The slab's free faces can set its gap. The melt's height is fixed by an assumed volume for each oxide, which the added thickness mostly repeats.", "note": "This is one small glass. Its step scatters from glass to glass by 0.6 to 1.2 V, depending on the layer, so only the mean of many is a prediction. A state's shares are as the DFT code divides it among the atoms, and another division would give other shares.", "zero_of_the_shifts": "The blank only adds HfO₂ to HfO₂, which should shift nothing, yet its vacuum step lies 0.26 ± 0.05 V from that of the stack with no layer, for an unknown cause. So the zero of these shifts is unsure by about that much, and those from the blank were mostly more negative than the measured ones.", "threshold_shift_of_all_cells_V": {"mean": -0.508, "standard_error": 0.073, "cells": 122, "mean_from_the_stack_with_no_layer": -0.241}, "r2SCAN": {"vacuum_step_hafnia_less_silica_eV": 0.076, "slab_gap_eV": 0.921, "highest_filled_state_shares": {"O": 0.95, "Si": 0.0, "Hf": 0.05, "B": 0.0, "Ce": 0.0}, "lowest_empty_state_shares": {"O": 0.03, "Si": 0.0, "Hf": 0.0, "B": 0.0, "Ce": 0.97}, "threshold_shift_V": -1.415, "largest_force_left_eV_per_angstrom": 0.089, "dopants": {"B": {"effective_coordination_number": 3.15, "oxygen_bond_angstrom": 1.387, "share_of_its_oxygens_on_Si": 0.44, "share_of_its_oxygens_on_Hf": 0.39}, "Ce": {"effective_coordination_number": 5.99, "oxygen_bond_angstrom": 2.319, "share_of_its_oxygens_on_Si": 0.18, "share_of_its_oxygens_on_Hf": 0.82}}, "Si_O_Si_bridges": 41, "oxygens_on_one_Si": 13, "O_O_bonds": 0}, "structure_from_the_learned_potentials": {"cell_angstrom": [10.5, 10.5, 29.0], "elements": "O Si O O O O Si O O O Si O O O Si O O Si O Si O Si O O O Si O Si Si O Si Si O O O O Si O O O O O Si O O O O O Si Si Si Si O O O O O O O O Si O O Si Si Si O O Si O Si O Hf O O O Hf Hf Hf O O O Hf Hf O O O Hf Hf O O Hf O O O O Hf O O Hf Hf Hf O O O O O O Hf O Hf O O O O O Hf O Hf Hf O Hf O Hf O O O O O O Hf O Hf O O O O O Hf Hf O O O O O B O B Ce B B O O O B O O O O O B Ce O O O", "tags": "101011110110010110111010100010111101110000100001001010100100000101101100222222211122122112121111122112221122211121212121212121212211221212111211111111111111111111111", "positions_angstrom": [[6.759, 3.204, 13.001], [9.276, 6.598, 8.861], [1.206, 9.666, 10.153], [2.996, 5.014, 5.144], [8.07, 1.795, 11.306], [9.926, 7.784, 12.369], [1.699, 4.612, 11.806], [10.343, 10.146, 12.318], [1.563, 6.036, 6.875], [8.791, 6.36, 10.394], [7.546, 0.293, 15.322], [9.256, 2.443, 7.428], [2.486, 1.594, 8.868], [2.718, 2.268, 18.432], [8.118, 1.306, 7.317], [8.925, 10.191, 10.114], [3.021, 5.632, 11.543], [5.619, 5.34, 8.415], [3.527, 0.124, 11.363], [2.812, 9.566, 10.368], [4.677, 3.839, 12.182], [3.418, 9.474, 7.398], [7.255, 2.676, 19.162], [8.483, 7.932, 8.342], [5.053, 9.448, 13.132], [4.455, 5.193, 5.847], [5.246, 6.572, 5.484], [1.819, 4.564, 6.211], [4.976, 9.1, 14.753], [4.248, 5.209, 7.504], [5.016, 0.137, 12.013], [1.363, 2.481, 9.678], [1.559, 4.276, 13.343], [2.041, 3.366, 10.856], [0.328, 7.123, 8.807], [3.117, 8.116, 11.024], [10.418, 10.477, 10.74], [5.092, 1.576, 12.736], [0.644, 3.569, 8.715], [4.739, 2.2, 7.561], [10.146, 8.079, 6.433], [4.772, 8.794, 6.822], [9.658, 6.312, 11.776], [6.522, 4.073, 7.896], [7.016, 1.912, 6.283], [3.622, 9.763, 9.0], [6.17, 6.789, 7.942], [6.23, 0.008, 10.892], [5.922, 2.996, 6.805], [5.887, 7.631, 6.569], [7.596, 0.659, 10.233], [8.675, 8.676, 6.917], [0.279, 1.524, 10.393], [8.685, 10.321, 6.966], [9.202, 2.973, 13.504], [0.257, 4.085, 6.108], [2.465, 3.141, 6.732], [0.523, 5.571, 11.304], [2.119, 8.528, 7.251], [7.323, 1.287, 8.732], [10.026, 3.853, 7.562], [3.101, 0.407, 6.665], [5.366, 3.873, 5.545], [3.393, 7.208, 12.309], [0.922, 7.451, 7.314], [7.964, 2.122, 12.885], [4.95, 7.511, 15.069], [9.201, 5.213, 7.962], [4.689, 5.259, 11.468], [5.319, 5.244, 9.999], [3.167, 1.871, 7.413], [7.318, 8.254, 6.079], [9.787, 2.434, 22.327], [8.432, 9.438, 23.787], [3.181, 5.934, 23.797], [8.432, 5.934, 23.788], [9.8, 5.933, 22.32], [7.13, 4.181, 23.426], [9.8, 9.435, 22.318], [5.163, 1.0, 18.213], [2.596, 9.938, 18.195], [4.172, 5.902, 20.131], [1.885, 7.684, 23.427], [7.137, 7.684, 23.418], [5.956, 7.656, 19.072], [8.373, 0.698, 21.837], [5.982, 2.436, 23.855], [5.065, 5.685, 16.225], [8.163, 8.142, 19.737], [3.124, 4.176, 21.846], [1.8, 4.876, 18.845], [1.877, 0.686, 23.434], [0.321, 0.838, 15.287], [0.716, 9.388, 16.534], [4.504, 2.311, 20.294], [6.236, 9.865, 15.422], [2.637, 7.61, 15.743], [0.73, 2.434, 23.856], [5.652, 4.182, 22.042], [3.142, 0.75, 19.651], [8.53, 4.17, 19.645], [4.548, 5.934, 22.324], [0.404, 4.182, 22.044], [5.992, 5.939, 23.847], [4.335, 9.562, 20.207], [9.517, 7.794, 18.267], [3.136, 7.686, 21.842], [5.651, 0.688, 22.042], [4.535, 2.436, 22.333], [1.054, 0.657, 19.756], [0.541, 9.303, 18.618], [3.725, 7.206, 17.409], [5.993, 9.433, 23.848], [1.005, 6.448, 16.39], [5.662, 7.686, 22.03], [10.344, 9.002, 14.378], [7.13, 0.687, 23.426], [9.94, 2.496, 20.139], [4.547, 9.436, 22.326], [0.312, 6.077, 18.424], [3.173, 2.437, 23.815], [6.351, 1.022, 19.758], [8.374, 4.175, 21.838], [3.438, 4.054, 19.408], [0.74, 5.938, 23.851], [1.603, 7.678, 19.116], [3.181, 9.437, 23.798], [4.631, 4.209, 17.786], [0.404, 0.688, 22.043], [3.122, 0.698, 21.848], [5.445, 2.557, 16.786], [7.362, 5.892, 19.543], [1.879, 4.181, 23.433], [8.424, 2.436, 23.806], [9.536, 4.365, 17.913], [0.414, 7.685, 22.034], [10.165, 1.274, 18.062], [8.387, 7.686, 21.833], [3.786, 7.723, 19.366], [1.38, 4.752, 15.279], [9.762, 9.306, 20.238], [0.74, 9.432, 23.85], [6.61, 6.174, 17.323], [7.321, 9.887, 19.45], [7.769, 0.765, 13.749], [6.534, 6.496, 18.617], [3.505, 9.526, 15.372], [0.048, 1.54, 19.37], [9.599, 2.526, 16.375], [5.5, 2.865, 12.666], [10.294, 9.949, 15.488], [8.961, 5.298, 12.838], [9.818, 5.788, 20.19], [3.185, 5.592, 15.371], [10.202, 8.979, 13.052], [4.959, 6.634, 12.296], [3.978, 1.89, 15.718], [8.887, 10.148, 15.928], [1.195, 3.084, 16.256], [5.848, 4.069, 15.518], [9.31, 4.346, 13.757], [2.302, 0.903, 16.435], [7.294, 1.689, 16.163], [2.55, 7.48, 13.606], [9.796, 4.621, 14.991]]}, "structure_after_r2SCAN": {"cell_angstrom": [10.5, 10.5, 29.0], "elements": "O Si O O O O Si O O O Si O O O Si O O Si O Si O Si O O O Si O Si Si O Si Si O O O O Si O O O O O Si O O O O O Si Si Si Si O O O O O O O O Si O O Si Si Si O O Si O Si O Hf O O O Hf Hf Hf O O O Hf Hf O O O Hf Hf O O Hf O O O O Hf O O Hf Hf Hf O O O O O O Hf O Hf O O O O O Hf O Hf Hf O Hf O Hf O O O O O O Hf O Hf O O O O O Hf Hf O O O O O B O B Ce B B O O O B O O O O O B Ce O O O", "tags": "101011110110010110111010100010111101110000100001001010100100000101101100222222211122122112121111122112221122211121212121212121212211221212111211111111111111111111111", "positions_angstrom": [[6.938, 3.305, 12.916], [9.276, 6.598, 8.861], [1.282, 9.736, 10.199], [2.996, 5.014, 5.144], [8.199, 1.85, 11.26], [10.035, 7.864, 12.337], [1.84, 4.702, 11.733], [10.36, 10.228, 12.318], [1.563, 6.036, 6.875], [8.855, 6.375, 10.412], [7.793, 0.445, 15.305], [9.256, 2.443, 7.428], [2.486, 1.594, 8.868], [3.634, 2.38, 17.926], [8.118, 1.306, 7.317], [9.039, 10.261, 10.045], [3.164, 5.71, 11.479], [5.619, 5.34, 8.415], [3.649, 0.196, 11.359], [2.885, 9.638, 10.404], [4.804, 3.941, 12.253], [3.418, 9.474, 7.398], [7.884, 2.799, 19.067], [8.483, 7.932, 8.342], [5.3, 9.544, 13.06], [4.455, 5.193, 5.847], [5.246, 6.572, 5.484], [1.819, 4.564, 6.211], [5.303, 9.178, 14.665], [4.248, 5.209, 7.504], [5.164, 0.223, 11.966], [1.416, 2.531, 9.684], [1.785, 4.321, 13.256], [2.175, 3.475, 10.753], [0.328, 7.123, 8.807], [3.206, 8.188, 11.028], [10.491, 10.552, 10.754], [5.268, 1.67, 12.641], [0.644, 3.569, 8.715], [4.739, 2.2, 7.561], [10.146, 8.079, 6.433], [4.772, 8.794, 6.822], [9.774, 6.384, 11.771], [6.522, 4.073, 7.896], [7.016, 1.912, 6.283], [3.622, 9.763, 9.0], [6.17, 6.789, 7.942], [6.345, 0.037, 10.839], [5.922, 2.996, 6.805], [5.887, 7.631, 6.569], [7.699, 0.703, 10.22], [8.675, 8.676, 6.917], [0.369, 1.605, 10.472], [8.685, 10.321, 6.966], [9.392, 3.057, 13.44], [0.257, 4.085, 6.108], [2.465, 3.141, 6.732], [0.65, 5.666, 11.282], [2.119, 8.528, 7.251], [7.323, 1.287, 8.732], [10.026, 3.853, 7.562], [3.101, 0.407, 6.665], [5.366, 3.873, 5.545], [3.544, 7.265, 12.273], [0.922, 7.451, 7.314], [8.139, 2.218, 12.839], [5.262, 7.578, 14.887], [9.201, 5.213, 7.962], [4.819, 5.316, 11.476], [5.4, 5.231, 9.994], [3.167, 1.871, 7.413], [7.318, 8.254, 6.079], [10.404, 2.642, 22.129], [9.049, 9.645, 23.589], [3.798, 6.141, 23.599], [9.048, 6.141, 23.59], [10.416, 6.14, 22.122], [7.747, 4.389, 23.228], [10.416, 9.643, 22.12], [5.792, 1.032, 18.162], [3.14, 10.048, 17.991], [4.758, 6.107, 19.958], [2.502, 7.891, 23.229], [7.754, 7.892, 23.22], [6.516, 7.82, 18.8], [8.99, 0.905, 21.639], [6.599, 2.644, 23.657], [5.52, 5.744, 16.075], [8.772, 8.237, 19.554], [3.74, 4.384, 21.648], [2.329, 4.924, 18.728], [2.494, 0.893, 23.236], [0.614, 0.961, 15.084], [1.058, 9.606, 16.407], [5.048, 2.551, 20.085], [6.564, 9.902, 15.368], [3.078, 7.638, 15.678], [1.346, 2.642, 23.658], [6.269, 4.389, 21.844], [3.838, 0.914, 19.363], [9.072, 4.347, 19.475], [5.164, 6.142, 22.126], [1.02, 4.389, 21.846], [6.608, 6.147, 23.649], [4.938, 9.748, 20.011], [10.123, 7.951, 18.098], [3.753, 7.894, 21.644], [6.268, 0.896, 21.844], [5.152, 2.643, 22.135], [1.761, 1.034, 19.498], [1.109, 9.461, 18.458], [4.236, 7.257, 17.272], [6.61, 9.64, 23.65], [1.414, 6.545, 16.271], [6.279, 7.893, 21.832], [10.496, 9.082, 14.356], [7.747, 0.894, 23.228], [10.54, 2.725, 19.953], [5.164, 9.643, 22.128], [0.906, 6.225, 18.307], [3.79, 2.644, 23.617], [7.026, 1.121, 19.665], [8.991, 4.383, 21.64], [4.036, 4.303, 19.342], [1.357, 6.145, 23.653], [2.181, 7.8, 18.924], [3.798, 9.645, 23.6], [5.193, 4.481, 17.718], [1.02, 0.896, 21.845], [3.739, 0.905, 21.65], [5.592, 2.63, 16.768], [7.945, 6.073, 19.199], [2.496, 4.389, 23.235], [9.041, 2.644, 23.608], [10.08, 4.469, 17.747], [1.031, 7.892, 21.836], [10.635, 1.391, 17.945], [9.004, 7.894, 21.635], [4.391, 7.92, 19.175], [1.728, 4.831, 15.184], [10.381, 9.496, 20.046], [1.356, 9.639, 23.652], [7.147, 6.384, 16.975], [7.948, 9.992, 19.328], [7.95, 0.878, 13.713], [7.109, 6.696, 18.275], [3.823, 9.571, 15.264], [0.641, 1.772, 19.186], [9.915, 2.598, 16.296], [5.669, 2.957, 12.648], [10.576, 10.116, 15.39], [9.123, 5.384, 12.862], [10.35, 6.008, 20.01], [3.571, 5.6, 15.283], [10.297, 9.049, 13.041], [5.113, 6.723, 12.22], [4.402, 1.804, 15.438], [9.198, 10.406, 15.894], [1.578, 3.144, 16.102], [6.108, 4.049, 15.399], [9.539, 4.414, 13.734], [2.665, 1.006, 16.173], [7.534, 1.823, 16.138], [2.724, 7.489, 13.584], [10.118, 4.662, 14.93]]}, "run_times": ["melt and quench of 2 cells with the learned potential PET-MAD, 64 runs (165 atoms): 2,127 to 4,550 s each on 4 vCPUs (AMD EPYC, Intel Xeon).", "r²SCAN relaxation, 126 runs (165 atoms): 375 to 9,217 s each on 16 vCPUs (AMD EPYC, Intel Xeon).", "HSE06 single point, 3 runs (165 atoms): 893 to 955 s each on 16 vCPUs (Intel Xeon).", "r²SCAN relaxation, with no result as it passed its time limit: 21,604 s on 16 vCPUs (Intel Xeon)."]}